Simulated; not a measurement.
{"formula": "MgSeO3·2H2O", "space_group": "P2_1/c", "property": "band gap", "method": {"name": "HSE06, without phonons or spin–orbit coupling, but for the values that name the coupling", "program": "dft"}, "notes": ["Coordinates of k are in the reciprocal axes of the conventional cell."], "structure": {"cell": {"a": 6.476, "b": 8.741, "c": 9.217, "beta": 125.24}, "sites": [["Mg", "4e", 0.1669, 0.1384, 0.0166], ["H", "4e", 0.0764, 0.1291, 0.6416], ["H", "4e", 0.298, 0.0688, 0.6294], ["H", "4e", 0.3137, -0.017, 0.2998], ["H", "4e", 0.435, 0.147, 0.3742], ["Se", "4e", 0.2336, 0.6538, 0.337], ["O", "4e", 0.0908, 0.6715, 0.7632], ["O", "4e", 0.136, 0.5942, 0.4652], ["O", "4e", 0.1607, 0.1422, 0.5818], ["O", "4e", 0.4116, 0.0645, 0.292], ["O", "4e", 0.4622, 0.2014, 0.0044]], "relaxed_in": "r²SCAN", "starting_structure": "a measured one from the Crystallography Open Database"}, "values": {"band_gap_eV": 6.37, "gap_type": "indirect", "valence_top_at": "Γ", "conduction_bottom_at": "zone-boundary point k = (0.5, 0, 0)", "least_direct_gap_eV": 6.48, "least_direct_gap_at": "zone-boundary point k = (0.5, 0, 0)", "band_gap_with_spin_orbit_eV": 6.36}, "ground_state": {"method": "r²SCAN", "program": "dft", "energy_above_hull_meV_per_atom": 0, "band_gap_eV": 5.34, "magnetic_order": "none"}, "notes_on_the_results": {"notes": ["The gap with spin–orbit coupling is HSE06's, less the 0.01 eV that the coupling takes from the gap in r²SCAN on this structure."], "on_the_method": {"known_error": "In our tests on 19 crystals other than halides to which it gave over 6 eV, HSE06 missed the measured gap, mostly an edge of absorption, by 0.65 eV on average, and was usually too narrow."}}, "run_times": {"this_property": ["HSE06 single point with band energies (44 atoms, 16 k-points, bands at 4 k-points): 44 s on 16 vCPUs (AMD EPYC).", "r²SCAN+SOC single point with band energies (44 atoms, 24 k-points, with a search for the band edges over many further k-points): 31 s on 16 vCPUs (AMD EPYC).", "Together these used 20 vCPU-minutes.", "Of these, the runs added for a study of the band edges with spin–orbit coupling (methods run: r²SCAN+SOC) used 8.3 vCPU-minutes.", "A calculation may also rest on runs that weren't added for it."]}}